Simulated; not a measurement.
{"material": "amorphous SiO₂/largely crystalline HfO₂ with an oxide layer of 75% Sn and 25% Nd", "family": "dipole layers between amorphous silica and largely crystalline hafnia", "design": {"dopant": "Sn", "codopant": "Nd", "share": 25}, "added_cations_1e14_per_cm2": {"Nd": 1.81, "Sn": 5.44}, "method": "Learned potentials made this structure. NEP89 quenched the two films, and PET-MAD relaxed them, and then, with every mass set to 25 u, melted the middle of the stack at 5000 K, held it at 3200 K for 4.5 ps, cooled it to 1400 K in 9 ps and then to 100 K, and relaxed it. r²SCAN in our DFT code at 500 eV (PAW, Γ point, dipole correction) then relaxed it for up to 12 steps, towards 0.12 eV/Å. Atoms tagged 0 stayed where the potentials put them, and those tagged 2 moved as one body. The undoped stacks' and crystalline oxides' values were calculated beforehand in our DFT code, with the same PAW files. A threshold shift is the vacuum step of a blank, which is the same stack with a layer of HfO₂, less this stack's. The learned potential is poor for open 4f shells, so it melted La in place of Nd, and only the DFT relaxation tells the two apart. There Nd is trivalent, with its 4f electrons held in the core, so their levels are left out of the gap.", "check_against_measurements": "This method missed its check: for six elements, differences between mean shifts were 0.32 V off, where 0.25 was allowed and predicting no change gives 0.44. That supports a large change's direction, and not its size. The other quantities are unchecked. No measured shift was compared for Nd. No measured shift was compared for Sn.", "limits": "There is no silicon channel, gate metal or fixed charge, and the layer was put at the interface by hand. The potentials have no explicit long-range electrostatics. PET-MAD's energies favour large dipoles more than r²SCAN's do, so it probably exaggerates differences between layers. The slab's free faces can set its gap. The melt's height is fixed by an assumed volume for each oxide, which the added thickness mostly repeats.", "note": "This is one small glass. Its step scatters from glass to glass by 0.6 to 1.2 V, depending on the layer, so only the mean of many is a prediction. A state's shares are as our DFT code divides it among the atoms, and another division would give other shares.", "caution": "Some of these results are doubtful; see the notes after them.", "zero_of_the_shifts": "The blank only adds HfO₂ to HfO₂, which should shift nothing, yet its vacuum step lies 0.26 ± 0.05 V from that of the stack with no layer, for an unknown cause. So the zero of these shifts is unsure by about that much, and those from the blank were mostly more negative than the measured ones. This layer's mean shift is negative from the blank and positive from the stack with no layer, so the calculation doesn't show which way it moves a threshold.", "threshold_shift_of_all_cells_V": {"mean": -0.174, "standard_error": 0.07, "cells": 122, "mean_from_the_stack_with_no_layer": 0.072}, "r2SCAN": {"vacuum_step_hafnia_less_silica_eV": -2.628, "slab_gap_eV": 2.815, "highest_filled_state_shares": {"Si": 0.03, "O": 0.95, "Hf": 0.0, "Nd": 0.01, "Sn": 0.0}, "lowest_empty_state_shares": {"Si": 0.02, "O": 0.61, "Hf": 0.03, "Nd": 0.01, "Sn": 0.32}, "threshold_shift_V": 1.381, "largest_force_left_eV_per_angstrom": 0.1, "dopants": {"Nd": {"effective_coordination_number": 4.72, "oxygen_bond_angstrom": 2.368, "share_of_its_oxygens_on_Si": 0.4, "share_of_its_oxygens_on_Hf": 0.4}, "Sn": {"effective_coordination_number": 4.14, "oxygen_bond_angstrom": 1.955, "share_of_its_oxygens_on_Si": 0.37, "share_of_its_oxygens_on_Hf": 0.21}}, "Si_O_Si_bridges": 42, "oxygens_on_one_Si": 12, "O_O_bonds": 0}, "structure_from_the_learned_potentials": {"cell_angstrom": [10.5, 10.5, 30.0], "elements": "Si O O O O O O Si O Si O O Si O Si Si O O O O O O O Si O Si Si Si O Si O O Si O Si O O O Si Si O O O O O O Si Si O O O O O O Si Si O O O O O Si Si O O O O Si O Si O Si Hf O O Hf O O Hf Hf Hf O O Hf O O Hf O O O O O O Hf Hf O O Hf O O O O O O O O Hf O O Hf O O Hf Hf O O Hf O O O O O O Hf O Hf O O O Hf O O O Hf Hf Hf Hf O O O O O Hf Hf O O O Nd O Sn O O Sn O O Sn O O Sn O O O O Nd Sn Sn O", "tags": "11101010101011101001100101010110001111101001011000011100110100110100000121111222111222112121221211121112111222122122121122212111121221212121222211111111111111111111111", "positions_angstrom": [[9.242, 2.8, 13.192], [2.572, 9.074, 12.349], [9.249, 3.283, 16.918], [4.388, 4.452, 6.374], [7.714, 1.081, 16.777], [7.135, 4.186, 6.307], [0.211, 2.678, 12.424], [8.097, 5.47, 6.682], [9.014, 4.362, 13.558], [2.338, 1.19, 6.118], [6.803, 1.586, 9.99], [5.652, 2.505, 7.751], [5.366, 7.109, 9.911], [6.866, 6.5, 10.156], [0.037, 4.334, 17.079], [0.326, 8.301, 8.743], [5.517, 6.121, 14.987], [5.387, 7.601, 8.352], [7.51, 8.94, 7.285], [6.172, 9.269, 13.221], [5.108, 8.758, 16.07], [2.685, 3.723, 8.086], [7.8, 0.941, 7.876], [0.886, 3.554, 11.166], [9.202, 10.196, 5.73], [6.928, 2.699, 11.155], [0.176, 9.542, 6.061], [2.975, 5.812, 11.515], [9.549, 5.746, 5.981], [4.282, 1.63, 11.143], [8.564, 7.202, 11.981], [5.148, 8.707, 6.09], [6.307, 1.23, 8.523], [0.181, 9.492, 7.675], [1.478, 8.473, 11.376], [10.155, 0.853, 16.95], [9.436, 8.149, 9.584], [4.101, 6.158, 10.357], [7.334, 5.161, 9.402], [5.132, 10.328, 6.346], [9.191, 1.951, 14.598], [1.743, 5.409, 6.146], [5.978, 4.854, 8.588], [2.958, 1.615, 12.036], [0.517, 6.892, 7.953], [3.637, 1.868, 9.657], [9.063, 1.799, 16.197], [0.481, 6.482, 6.379], [0.49, 7.967, 5.593], [2.345, 2.781, 5.661], [3.814, 0.568, 5.801], [5.313, 8.327, 10.964], [1.523, 8.752, 9.745], [10.312, 4.748, 10.934], [2.765, 4.144, 6.516], [6.256, 7.944, 7.021], [7.587, 4.038, 10.528], [2.332, 4.308, 11.394], [8.501, 5.274, 8.258], [2.852, 0.368, 17.105], [6.557, 0.323, 5.683], [7.849, 10.387, 6.614], [6.187, 9.533, 11.653], [7.74, 9.537, 11.097], [1.267, 0.123, 5.489], [1.049, 2.595, 9.863], [5.297, 0.058, 7.972], [2.272, 2.344, 8.831], [1.971, 1.234, 7.702], [5.749, 4.013, 7.197], [7.004, 6.656, 6.402], [9.014, 8.505, 11.118], [9.943, 2.261, 24.076], [4.46, 0.584, 20.702], [7.003, 3.995, 20.9], [0.754, 5.608, 20.321], [10.266, 4.75, 18.642], [3.546, 4.01, 24.503], [2.103, 7.508, 22.981], [4.694, 5.758, 24.069], [3.18, 3.817, 18.227], [1.53, 3.833, 16.918], [2.341, 5.733, 18.874], [9.942, 5.76, 24.085], [5.943, 5.759, 22.484], [5.985, 0.508, 24.45], [0.651, 2.425, 20.464], [1.847, 9.115, 18.919], [8.794, 7.511, 24.511], [4.571, 7.474, 20.689], [8.797, 0.517, 24.511], [1.513, 0.456, 20.777], [8.795, 4.009, 24.506], [4.692, 9.256, 24.075], [0.528, 9.015, 20.377], [0.693, 9.253, 22.499], [4.419, 1.945, 18.566], [8.468, 3.87, 19.419], [9.487, 1.943, 19.502], [0.736, 4.012, 24.449], [7.113, 7.668, 20.729], [4.296, 0.64, 14.606], [1.911, 4.002, 20.887], [3.221, 9.257, 22.687], [9.82, 4.093, 20.895], [6.914, 9.422, 18.716], [3.289, 7.545, 19.181], [8.473, 2.261, 22.687], [0.737, 0.51, 24.449], [7.359, 7.51, 22.978], [7.043, 2.426, 18.911], [3.545, 7.508, 24.502], [9.944, 9.26, 24.086], [5.862, 5.798, 20.274], [8.472, 9.262, 22.7], [3.217, 5.759, 22.686], [8.113, 0.609, 18.848], [0.7, 2.259, 22.494], [2.691, 3.605, 14.231], [7.079, 0.53, 20.73], [0.691, 5.763, 22.498], [3.224, 2.257, 22.693], [5.986, 4.015, 24.45], [5.582, 2.352, 20.293], [3.546, 0.506, 24.506], [5.681, 9.367, 20.391], [4.327, 9.339, 18.848], [4.639, 4.192, 19.878], [5.164, 0.272, 11.312], [7.36, 0.511, 22.983], [1.875, 7.429, 20.844], [8.471, 5.761, 22.696], [5.985, 7.505, 24.445], [8.247, 7.751, 18.99], [7.356, 4.012, 22.978], [3.011, 0.479, 19.182], [4.692, 2.258, 24.082], [7.567, 5.696, 19.112], [5.946, 2.265, 22.499], [0.481, 8.555, 16.395], [0.736, 7.511, 24.459], [5.946, 9.254, 22.492], [2.108, 4.008, 22.977], [2.109, 0.507, 22.978], [1.292, 0.555, 14.466], [1.69, 6.816, 11.332], [3.674, 6.017, 12.985], [5.265, 0.444, 16.558], [10.151, 5.609, 16.192], [0.899, 6.895, 15.491], [9.408, 9.589, 19.343], [10.445, 8.958, 11.787], [9.796, 5.818, 12.494], [4.236, 4.117, 16.64], [5.029, 6.588, 18.369], [1.185, 10.355, 16.262], [9.989, 7.223, 19.953], [1.942, 2.245, 18.962], [2.79, 1.688, 13.949], [5.357, 2.831, 11.605], [0.546, 6.772, 13.624], [7.812, 7.42, 17.097], [2.835, 6.69, 15.646], [4.213, 8.42, 13.783], [5.944, 7.086, 16.641], [3.809, 5.06, 14.887], [7.982, 2.242, 12.305]]}, "structure_after_r2SCAN": {"cell_angstrom": [10.5, 10.5, 30.0], "elements": "Si O O O O O O Si O Si O O Si O Si Si O O O O O O O Si O Si Si Si O Si O O Si O Si O O O Si Si O O O O O O Si Si O O O O O O Si Si O O O O O Si Si O O O O Si O Si O Si Hf O O Hf O O Hf Hf Hf O O Hf O O Hf O O O O O O Hf Hf O O Hf O O O O O O O O Hf O O Hf O O Hf Hf O O Hf O O O O O O Hf O Hf O O O Hf O O O Hf Hf Hf Hf O O O O O Hf Hf O O O Nd O Sn O O Sn O O Sn O O Sn O O O O Nd Sn Sn O", "tags": "11101010101011101001100101010110001111101001011000011100110100110100000121111222111222112121221211121112111222122122121122212111121221212121222211111111111111111111111", "positions_angstrom": [[9.146, 2.875, 13.187], [2.513, 9.132, 12.393], [8.956, 3.499, 16.917], [4.388, 4.452, 6.374], [7.352, 1.371, 16.823], [7.135, 4.186, 6.307], [0.141, 2.771, 12.449], [8.097, 5.47, 6.682], [8.863, 4.439, 13.488], [2.338, 1.19, 6.118], [6.768, 1.585, 9.998], [5.652, 2.505, 7.751], [5.35, 7.119, 9.91], [6.843, 6.493, 10.169], [-0.328, 4.615, 17.116], [0.326, 8.301, 8.743], [5.313, 6.268, 15.055], [5.387, 7.601, 8.352], [7.51, 8.94, 7.285], [6.114, 9.234, 13.23], [4.768, 8.846, 16.153], [2.685, 3.723, 8.086], [7.8, 0.941, 7.876], [0.849, 3.6, 11.162], [9.202, 10.196, 5.73], [6.898, 2.713, 11.142], [0.176, 9.542, 6.061], [2.926, 5.87, 11.526], [9.549, 5.746, 5.981], [4.265, 1.657, 11.151], [8.512, 7.277, 11.986], [5.148, 8.707, 6.09], [6.307, 1.23, 8.523], [0.181, 9.492, 7.675], [1.447, 8.53, 11.384], [9.802, 1.006, 16.987], [9.433, 8.169, 9.595], [4.076, 6.184, 10.386], [7.329, 5.168, 9.398], [5.132, 10.328, 6.346], [9.002, 2.104, 14.64], [1.743, 5.409, 6.146], [5.978, 4.854, 8.588], [2.931, 1.685, 12.039], [0.517, 6.892, 7.953], [3.626, 1.868, 9.665], [8.752, 2.004, 16.224], [0.481, 6.482, 6.379], [0.49, 7.967, 5.593], [2.345, 2.781, 5.661], [3.814, 0.568, 5.801], [5.287, 8.368, 10.922], [1.507, 8.785, 9.755], [10.278, 4.79, 10.874], [2.765, 4.144, 6.516], [6.256, 7.944, 7.021], [7.577, 4.043, 10.525], [2.279, 4.364, 11.45], [8.501, 5.274, 8.258], [2.485, 0.678, 17.16], [6.557, 0.323, 5.683], [7.849, 10.387, 6.614], [6.147, 9.543, 11.669], [7.702, 9.581, 11.11], [1.267, 0.123, 5.489], [1.059, 2.618, 9.884], [5.297, 0.058, 7.972], [2.272, 2.344, 8.831], [1.971, 1.234, 7.702], [5.749, 4.013, 7.197], [7.004, 6.656, 6.402], [8.987, 8.567, 11.112], [9.481, 2.58, 24.149], [4.022, 0.882, 20.774], [6.575, 4.295, 20.974], [0.341, 5.927, 20.361], [9.86, 5.03, 18.681], [3.083, 4.329, 24.575], [1.641, 7.828, 23.054], [4.232, 6.077, 24.141], [2.82, 4.131, 18.284], [1.191, 4.159, 16.987], [1.948, 6.052, 18.95], [9.479, 6.08, 24.157], [5.481, 6.078, 22.556], [5.523, 0.827, 24.523], [0.241, 2.739, 20.529], [1.435, 9.441, 18.991], [8.332, 7.831, 24.584], [4.131, 7.806, 20.764], [8.335, 0.836, 24.583], [1.084, 0.774, 20.851], [8.332, 4.328, 24.579], [4.23, 9.575, 24.147], [0.115, 9.335, 20.442], [0.231, 9.573, 22.572], [4.046, 2.222, 18.621], [8.056, 4.186, 19.498], [9.092, 2.256, 19.555], [0.274, 4.331, 24.522], [6.675, 7.993, 20.804], [4.048, 0.539, 14.687], [1.476, 4.329, 20.969], [2.759, 9.576, 22.76], [9.4, 4.413, 20.957], [6.494, 9.764, 18.76], [2.876, 7.866, 19.244], [8.01, 2.581, 22.76], [0.275, 0.83, 24.522], [6.896, 7.83, 23.05], [6.653, 2.736, 18.974], [3.083, 7.828, 24.574], [9.482, 9.579, 24.159], [5.426, 6.099, 20.349], [8.009, 9.582, 22.772], [2.755, 6.078, 22.758], [7.723, 0.934, 18.888], [0.238, 2.579, 22.566], [2.684, 3.58, 14.375], [6.647, 0.854, 20.8], [0.229, 6.083, 22.57], [2.762, 2.577, 22.765], [5.524, 4.335, 24.522], [5.176, 2.643, 20.347], [3.084, 0.826, 24.578], [5.258, 9.69, 20.452], [3.933, 9.66, 18.88], [4.218, 4.481, 19.968], [5.134, 0.303, 11.369], [6.897, 0.831, 23.055], [1.446, 7.748, 20.911], [8.008, 6.081, 22.769], [5.523, 7.824, 24.518], [7.832, 8.073, 19.09], [6.894, 4.331, 23.05], [2.593, 0.805, 19.235], [4.23, 2.578, 24.154], [7.146, 6.007, 19.216], [5.484, 2.584, 22.571], [0.336, 8.738, 16.349], [0.273, 7.83, 24.532], [5.484, 9.574, 22.565], [1.645, 4.328, 23.049], [1.646, 0.827, 23.051], [1.029, 0.788, 14.453], [1.651, 6.874, 11.339], [3.593, 6.104, 13.013], [4.884, 0.478, 16.727], [9.814, 5.9, 16.229], [0.668, 7.051, 15.457], [8.978, 9.901, 19.452], [10.415, 9.013, 11.796], [9.708, 5.847, 12.418], [3.958, 4.503, 16.787], [4.65, 6.88, 18.488], [0.87, 10.591, 16.237], [9.575, 7.536, 20.019], [1.555, 2.57, 19.048], [2.671, 1.693, 13.926], [5.332, 2.862, 11.602], [0.495, 6.683, 13.599], [7.442, 7.686, 17.211], [2.6, 6.828, 15.618], [4.144, 8.485, 13.83], [5.613, 7.195, 16.742], [3.599, 5.206, 14.906], [7.934, 2.241, 12.298]]}, "notes_on_the_results": {"known_limit": "Where our DFT code holds a lanthanide's 4f shell in the core, it uses pslibrary's PAW files with an added f projector. That projector was set by agreement with VASP, so a repeat in VASP isn't wholly independent. "}, "run_times": ["melt and quench of 2 cells with the learned potential PET-MAD, 64 runs (167 atoms): 2,183 to 5,127 s each on 4 vCPUs (AMD EPYC, Intel Xeon).", "r²SCAN relaxation in our DFT code, 128 runs (167 atoms): 126 to 1,354 s each on 16 vCPUs (AMD EPYC, Intel Xeon).", "HSE06 single point in our DFT code, 3 runs (167 atoms): 932 to 1,155 s each on 16 vCPUs (Intel Xeon)."]}